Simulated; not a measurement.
{"formula": "SiC", "space_group": "P6_3mc", "property": "point defect", "of": {"defect": "interstitial Li"}, "method": {"name": "r²SCAN supercell at one k-point, searched from several starting structures in PBEsol, corrected for its size, and set against HSE06's band edges", "program": "VASP 6.6.1, with our DFT code for the band edges and the permittivity, and pydefect 0.10.1 for the correction", "known_error": "This sort of defect wasn't checked systematically, but donors' levels deeper than 0.1 eV were 0.4 eV from measured ones on average, and anion vacancies' 0.6 eV; formation energies were 0.5 eV off for Schottky and Frenkel pairs, nearly all in halides, and a like calculation of neutral oxygen vacancies was 0.8 eV off."}, "notes": ["Charges from +1 to −1 were calculated, in a supercell of 288 atoms whose images lie 9.2 Å apart. There, at one mean-value k-point, away from Γ, VASP relaxed nine defect structures with PBEsol, and then, with r²SCAN, the best at each charge that the defect held. A relaxation stops, often at its first step in the second functional, once it is predicted to gain under 4 meV more in the first or 8 meV in the second, and that gain is counted. One that runs out of steps may have up to 50 meV left. The size correction (after Kumagai and Oba) uses a static permittivity of 9.8 to 10.3 by axis.", "Only its likeliest places were calculated, so a lower one may have been missed. Only the nearest neighbours are listed, so longer bonds may be left out. HSE06 often makes so wide a gap too narrow, by a few tenths of an eV or, in the widest, by over 2 eV, so levels may lie further from one edge or both than is given, and one just inside the true gap may be missed. The edges' error also passes into the formation energies of charged states, and of those with a shallow or localised carrier.", "The remaining notes are on the crystal's structure and ground state.", "The gap in r²SCAN is typically 20 to 30% too narrow, by our tests."], "caution": "Some of these results are doubtful; see the notes after them.", "structure": {"cell": {"a": 3.078, "c": 40.289}, "sites": [["Si", "2a", 0, 0, 0], ["Si", "2a", 0, 0, 0.125], ["Si", "2a", 0, 0, 0.2501], ["Si", "2b", "1/3", "2/3", 0.0625], ["Si", "2b", "1/3", "2/3", 0.3125], ["Si", "2b", "1/3", "2/3", 0.4376], ["Si", "2b", "1/3", "2/3", 0.6876], ["Si", "2b", "1/3", "2/3", 0.8751], ["C", "2a", 0, 0, 0.0469], ["C", "2a", 0, 0, 0.1719], ["C", "2a", 0, 0, 0.297], ["C", "2b", "1/3", "2/3", 0.1095], ["C", "2b", "1/3", "2/3", 0.3594], ["C", "2b", "1/3", "2/3", 0.4844], ["C", "2b", "1/3", "2/3", 0.7346], ["C", "2b", "1/3", "2/3", 0.9221]], "relaxed_in": "r²SCAN", "starting_structure": "a calculated one from the Materials Project"}, "values": {"host_band_gap_eV": 2.87, "stable_charges": [1, 0], "transition_levels": [{"charges": "+1/0", "above_valence_band_eV": 2.8, "below_conduction_band_eV": 0.07, "kind": "shallow donor"}], "formation_energy_with_fermi_level_at_valence_band_top_eV": {"+1": -0.13, "0": 2.67}, "formation_energy_with_fermi_level_in_mid_gap_eV": 1.3, "growth_for_these_energies": {"favours_the_defect": "most", "chemical_potentials_from_elements_at_0_K_eV": {"Li": -0.17}, "in_equilibrium_with": ["solid Li₄C₃ from OQMD", "solid Li₁₃Si₄ from the Materials Project"]}}, "ground_state": {"method": "r²SCAN", "program": "our DFT code", "energy_above_hull_meV_per_atom": 0, "magnetic_order": "none"}, "notes_on_the_results": {"notes": ["Aligned by the mean electrostatic potential, HSE06's valence-band top lies 0.49 eV below r²SCAN's, and its conduction-band bottom 0.03 eV above r²SCAN's, whose gap is 2.35 eV with the supercell's settings. Unless it is said below, a deep level stays put while those edges move, so its depth changes by that edge's shift.", "The level (+1/0) is shallow: no deeper state of its electron was found by a search that began in PBEsol, and a hydrogen-like model with a calculated band mass of 0.51 free-electron masses binds it by roughly 0.07 eV.", "At a charge of +1, it has 4 C at 1.89 Å and 6 Si at 2.26 Å.", "From its element at 0 K, whatever else that would form, it costs 0.17 eV less.", "With the Fermi level at the valence-band top, the formation energy is 7.23 eV at a charge of −1. By these runs that charge is never stable, and in a larger cell the defect may not keep it.", "With the Fermi level less than 0.13 eV above the valence-band top its energy is below zero, so it would form until it had pushed the Fermi level back.", "The remaining notes are on the crystal's structure and ground state.", "One structure of this formula that might lie lower, SiC (a second form in space group R3m, with 98 atoms in its primitive cell), went uncalculated, so the energy above the hull may be too low."]}, "run_times": {"this_property": ["Our DFT code, r²SCAN single point (32 atoms, 64 k-points): 8 s on 4 vCPUs (AMD EPYC).", "Our DFT code, HSE06 single point (32 atoms, 64 k-points): 62 s on 16 vCPUs (AMD EPYC).", "Our DFT code, r²SCAN single point with band energies (32 atoms, 100 k-points, bands at 4 k-points): 11 s on 4 vCPUs (AMD EPYC).", "Our DFT code, r²SCAN DFPT Γ-point phonons, permittivity and Born charges with their ground state (32 atoms, 64 k-points, further k-points of its own for the field's response): 94 s on 16 vCPUs (AMD EPYC).", "pydefect, finite-size charge corrections, 9 runs: 3 to 5 s each on 4 vCPUs, summing to 37 s.", "Its runs, timed or not, include those on the perfect crystal, and any on an element, but not those behind its hull of competing phases."]}}